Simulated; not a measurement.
{"formula": "Rb2O", "space_group": "Fm-3m", "property": "relaxed structure and ground state", "method": {"name": "r²SCAN0", "program": "dft", "in_general": "The crystal is relaxed with density functional theory in a plane-wave PAW code, using r²SCAN0, a hybrid of r²SCAN with a quarter of exact exchange, with spin. DFT starts from a learned potential's guess (PET-MAD or PET-OMat) where that lies near the starting structure, and from the starting structure too where the guess goes far. A few collinear magnetic orders are tried wherever a moment survives, and the relaxation keeps the starting symmetry unless such an order lowers it. All this is at 0 K, for perfectly ordered crystals, without zero-point energy, spin–orbit coupling, a Hubbard U or long-range dispersion forces. Here r²SCAN relaxes each crystal first and searches its magnetic orders. r²SCAN0 then relaxes it again on a coarser k-mesh, and its energy is corrected to the usual mesh by the change that r²SCAN shows between the two. In HSE06, where we tested it, that leaves an error of about 2 meV per atom in an insulator, and up to 20 in a metal. Where both functionals give a crystal no moments and a gap of over 0.15 eV, and r²SCAN shows that the coarser mesh displaces its structure, that is corrected in the same way.", "caveats": ["r²SCAN0 is meant for wide gaps. In our tests, those that it put under 5 eV were 0.8 eV too wide on average."]}, "values": {"volume_Å3_per_atom": 25.03, "density_g_per_cm3": 4.13, "formation_energy_eV_per_atom": -0.997, "band_gap_eV": 3.65, "least_direct_gap_eV": 4.37, "magnetic_order": "none"}, "structure": {"cell": {"a": 6.697}, "sites": [["Rb", "8c", 0.25, 0.25, 0.25], ["O", "4a", 0, 0, 0]], "relaxed_in": "r²SCAN0", "starting_structure": "a measured one from the Crystallography Open Database", "before_relaxation": {"space_group": "Fm-3m", "cell": {"a": 6.74}, "sites": [["Rb", "8c", 0.25, 0.25, 0.25], ["O", "4a", 0, 0, 0]]}}, "measured": ["Measured at an unlisted temperature: a = 6.740 Å (Wyckoff, Crystal Structures, volume 1, 1963; COD 9009067). The relaxed volume is 1.9% smaller."], "notes_on_the_results": {"notes": ["Relaxed Rb₂O: space group Fm-3m, 3 atoms in the primitive cell, 25.03 Å³ per atom, 4.13 g/cm³", "Neighbours: Rb has 4 O at 2.90 Å [RbO₄ tetrahedron]. O has 8 Rb at 2.90 Å [ORb₈ cube]. The shortest Rb–Rb distance is 3.35 Å.", "Formation energy: −0.997 eV per atom, from bcc Rb (space group Im-3m) and O₂ molecules.", "Magnetism: no moments.", "r²SCAN had relaxed the crystal to 25.59 Å³ per atom.", "Band gap (r²SCAN0): 3.65 eV, indirect, from X to Γ. The least direct gap is 4.37 eV, at Γ. On this structure r²SCAN's gap is 1.90 eV, and its least direct gap is 2.59 eV. r²SCAN0 is meant for wide gaps. In our tests, those that it put under 5 eV were 0.8 eV too wide on average."]}, "run_times": {"this_calculation": ["r²SCAN single point, 4 runs (3 atoms): from 3 s to 7 s (both of those: 8×8×8 k-mesh) on 4 vCPUs, summing to 17 s.", "r²SCAN relaxation (3 atoms, 5×5×5 k-mesh, 5 steps): 4 s on 4 vCPUs (Intel Xeon).", "r²SCAN0 relaxation (3 atoms, 4×4×4 k-mesh, 4 steps): 5 s on 16 vCPUs (AMD EPYC).", "r²SCAN single point with band energies, 2 runs (3 atoms, 5×5×5 k-mesh): 3 s (bands at 47 k-points) and 4 s (bands at 11 k-points) on 4 vCPUs.", "r²SCAN0 single point with band energies (3 atoms, 5×5×5 k-mesh, bands at 2 k-points): 8 s on 16 vCPUs (Intel Xeon).", "Together these used 5.3 vCPU-minutes."]}}